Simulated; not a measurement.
{"formula": "MnAl4", "space_group": "Cm", "property": "surface energy and work function", "of": {"face": "(0 1 0)", "terminations": ["Mn, with Al at 0.22 Å beneath it as cut", "Al, with Al at 0.29 Å and Al at 0.40 Å beneath it as cut"]}, "method": {"name": "r²SCAN on a slab", "program": "dft", "known_error": "In our r²SCAN tests on four faces of Fe and Ni, work functions were 0.25 to 1.0 eV too low, and Fe's mean surface energy matched measurement; other magnets' are untested."}, "notes": ["The slab was started in the crystal's magnetic order, and no other was tried at the face.", "The surface stress is rough: in our test on one face of a metal, it went from 0.8 to 1.9 N/m with the mesh and the thickness.", "The moments are sizes, for each element's outermost atoms, however deep those lie. Each is within a sphere whose radius is about 0.4 of its atom's shortest bond, so a change in that bond at the face changes the value by that alone.", "The cut breaks 31.6 Al–Al (2.69 to 3.05 Å) and 15.8 Mn–Al (2.57 to 2.78 Å) bonds per nm², for the two new faces together.", "The slab's two sides differ, so its energy and stress are their means, and any pair of numbers is in the order of the terminations.", "The slab is bare and stoichiometric. A learned potential (PET-OMat) chose its cut and starting positions, from which r²SCAN relaxed it, with its middle held. A reconstruction may have been missed, and no other thickness was tried.", "The remaining notes are on the crystal's structure and ground state.", "r²SCAN can give a metal moments that are too large, or that the real one lacks, and can choose the wrong order."], "caution": "Some of these results are doubtful; see the notes after them.", "values": {"mean_surface_energy_J_per_m2": 1.24, "work_function_eV": [4.32, 4.07], "mean_tensile_surface_stress_averaged_over_directions_N_per_m": 0.9, "outer_atoms_move_out_from_slab_middle_A": [{"Mn": -0.23}, {"Al": -0.03}], "moment_within_spheres_of_topmost_atoms_μB": [{"Mn": 3.33}, {"Mn": 2.64}], "their_moment_within_spheres_in_the_crystal_μB": [{"Mn": 2.25}, {"Mn": 2.21}]}, "structure": {"cell": {"a": 5.106, "b": 17.383, "c": 5.033, "beta": 99.64}, "sites": [["Mn", "2a", 0, 0, 0], ["Mn", "4b", 0.1422, 0.3621, 0.6545], ["Al", "2a", 0.4908, 0, 0.8433], ["Al", "2a", 0.8354, 0, 0.4806], ["Al", "4b", 0.1512, 0.118, 0.7731], ["Al", "4b", 0.2689, 0.2295, 0.3972], ["Al", "4b", 0.3063, 0.3743, 0.1727], ["Al", "4b", 0.3267, 0.0754, 0.3053], ["Al", "4b", 0.4525, 0.2466, 0.9119]], "relaxed_in": "r²SCAN", "starting_structure": "a guess, made by putting other elements into another crystal's structure, and relaxing or resizing it with learned potentials", "slab": {"atoms": 60, "thickness_A": 17.4, "surface_cell": {"a": 6.54, "b": 7.75, "gamma": 90.8}}}, "ground_state": {"method": "r²SCAN", "program": "dft", "energy_above_hull_meV_per_atom": 28, "magnetic_order": "antiferromagnetic"}, "notes_on_the_results": {"notes": ["Another cut of this face, which the learned potential puts about as low or lower, wasn't calculated to the end or failed a check.", "The remaining notes are on the crystal's structure and ground state.", "In its magnetic order, a distortion shifts atoms by up to 0.01 Å, which is averaged out in the structure that is given."]}, "run_times": {"this_property": ["The learned potential PET-OMat, first guess at the structure, which DFT may not use (30 atoms): 8 s on 4 vCPUs (Intel Xeon).", "The learned potential PET-OMat, screening and relaxations of candidate slabs, 5 runs: from 74 s (at most 96 atoms, 1 face) to 3.5 min (at most 96 atoms, 10 faces) on 16 vCPUs (AMD EPYC), summing to 12 min.", "r²SCAN relaxation in a fixed cell, 5 runs (spin-polarised, cell with vacuum): from 4.0 min (60 atoms, 30 k-points, 7 steps) to 4.9 min (90 atoms, 16 k-points, 6 steps) on 16 vCPUs (AMD EPYC), summing to 22 min.", "r²SCAN single point, 8 runs (spin-polarised): from 1.8 min (30 atoms, 504 k-points) to 4.6 min (90 atoms, 36 k-points, cell with vacuum) on 16 vCPUs (AMD EPYC), summing to 26 min.", "Together these used 16 vCPU-hours.", "These runs were for 5 cuts of its faces together."]}}